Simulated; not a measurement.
{"formula": "Ta4Ru5In", "space_group": "P4/mmm", "property": "electric field gradients and quadrupole couplings", "method": {"name": "r²SCAN", "program": "dft", "known_error": "In our tests on 74 crystals, none a known magnet or with a U, 83 quadrupole couplings lay typically 10% from the measured ones, but small ones can be far off, and in four salts with nearly degenerate d orbitals Fe's Mössbauer splittings were mostly 1.6 to 3 times too large."}, "notes": ["The gradients are for atoms at rest. Vzz is the tensor's principal value of largest size. A coupling is the size of eQVzz/h, for the isotope's tabulated quadrupole moment Q (Stone, IAEA, INDC(NDS)-0833, 2021). A site's number counts its element's sites in the structure's order.", "Spin–orbit coupling is left out, which can move the gradients at and beside Ta and In. In our tests it moved some heavy elements' by next to nothing, and Bi's in Bi₂Se₃ by over half.", "The gradients are those of the magnetic state, whose order, uneven filling of the orbitals or slight distortion can give a site a gradient or an asymmetry that the structure's symmetry forbids. Where it makes a site's atoms differ, the largest is given. An NQR line leaves out the hyperfine field of that order, which would split it.", "The remaining notes are on the crystal's structure and ground state.", "The magnetic orders were compared without spin–orbit coupling, which is strong on Ru, and can change which is lowest.", "r²SCAN can give a metal moments that are too large, or that the real one lacks, and can choose the wrong order."], "caution": "Some of these results are doubtful; see the notes after them.", "values": {"sites": {"Ta1": {"Vzz_1e21_V_per_m2": -0.72, "asymmetry": 0.0, "isotope": "181Ta", "quadrupole_coupling_size_MHz": 55.3, "highest_NQR_line_MHz": 11.8}, "Ta2": {"Vzz_1e21_V_per_m2": 5.78, "asymmetry": 0.0, "isotope": "181Ta", "quadrupole_coupling_size_MHz": 443, "highest_NQR_line_MHz": 94.9}, "Ru1": {"Vzz_1e21_V_per_m2": 0.37, "asymmetry": 0.0, "isotope": "101Ru", "quadrupole_coupling_size_MHz": 4.13, "highest_NQR_line_MHz": 1.24}, "Ru2": {"Vzz_1e21_V_per_m2": -2.48, "asymmetry": 0.0, "isotope": "101Ru", "quadrupole_coupling_size_MHz": 27.6, "highest_NQR_line_MHz": 8.28}, "Ru3": {"Vzz_1e21_V_per_m2": -2.49, "asymmetry": 0.0, "isotope": "101Ru", "quadrupole_coupling_size_MHz": 27.7, "highest_NQR_line_MHz": 8.31}, "In": {"Vzz_1e21_V_per_m2": -3.9, "asymmetry": 0.0, "Vzz_axis": "along c (towards a neighbouring Ta)", "isotope": "115In", "quadrupole_coupling_size_MHz": 72.8, "highest_NQR_line_MHz": 12.1}}}, "structure": {"cell": {"a": 3.182, "c": 15.712}, "sites": [["Ta", "2g", 0, 0, 0.0988], ["Ta", "2g", 0, 0, 0.2984], ["Ru", "1c", 0.5, 0.5, 0], ["Ru", "2h", 0.5, 0.5, 0.1982], ["Ru", "2h", 0.5, 0.5, 0.3906], ["In", "1b", 0, 0, 0.5]], "relaxed_in": "r²SCAN", "starting_structure": "a calculated one from the Alexandria database"}, "ground_state": {"method": "r²SCAN", "program": "dft", "energy_above_hull_meV_per_atom": 60, "magnetic_order": "ferromagnetic", "kind_of_order_is_decided_in_this_method": false}, "notes_on_the_results": {"notes": ["By Löwdin's projections, In's p orbital along the axis of Vzz holds 0.84 electrons, and the two across it 0.73 each on average. These counts move charge from anions to cations, so they compare only between sites with like neighbours, and to about 0.03 electron. In our tests an imbalance of under 0.2 electron followed the gradient poorly.", "At Ta1, Ta2, Ru1, Ru2 and Ru3, a coarser mesh of k-points may change the gradient by up to a quarter, or by 0.04 × 10²¹ V/m² where it is small.", "The remaining notes are on the crystal's structure and ground state.", "The magnetic order is undecided, since the lowest states are too close to rank with confidence."]}, "run_times": {"this_property": ["r²SCAN single point with electric field gradients, 2 runs (10 atoms, spin-polarised): 36 s (1,176 k-points) and 65 s (2,592 k-points) on 16 vCPUs (AMD EPYC).", "r²SCAN single point (10 atoms, 576 k-points, spin-polarised): 29 s on 16 vCPUs (AMD EPYC).", "Together these used 35 vCPU-minutes."]}}